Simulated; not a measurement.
{"formula": "Mg16CoAl12", "space_group": "Cm", "property": "relaxed structure and formation energy", "method": {"name": "r²SCAN", "program": "dft", "known_error": "On magnetic metals in our tests, it missed measured formation enthalpies by 0.08 eV per atom and volumes by 2% on average. Its competing phases and elements may have used any of our builds. Put on one zero, their energies agreed within 0.13 meV per atom in nine of ten, but about one magnetic run in fifty ended in another state."}, "notes": ["A learned potential took the relaxation's first steps, and DFT finished it. No distortion of lower symmetry was looked for, except any that an order of spins or orbitals brings, so the crystal may be unstable against one.", "The hull is built from a list of measured and predicted phases of these elements, in the same method. Most of those were relaxed by a learned potential and then loosely by DFT, which in a few left the potential's cell as it was.", "In our tests the cohesive energies of 22 transition metals missed by 0.4 eV per atom on average, and a compound carries its elements' errors in proportion.", "The states at the Fermi level are averaged over about 0.1 eV.", "A label such as Mg1 counts that element's sites, in the structure's order.", "The formation energy is relative to hcp Mg, ferromagnetic fcc Co (lower in r²SCAN than its usual form) and fcc Al.", "r²SCAN puts the magnetic metals Cr, Fe and Co too low in energy beside many of their compounds, so one that has been made can seem unstable, most of all where that element is among its competing phases. In our tests, the formation energies of CoSb, Co₂P, Zr₂Co, HfCo₂, FeGe, FeSi and Cr₃Si lay about 0.1 to 0.2 eV per atom above measured ones, but those of Pt's alloys with Cr or Fe (CrPt₃, FePt, FePt₃ and Fe₃Pt) lay about as far below.", "r²SCAN can give a metal moments that are too large, or that the real one lacks, and can choose the wrong order."], "caution": "Some of these results are doubtful; see the notes after them.", "structure": {"cell": {"a": 10.369, "b": 14.557, "c": 8.947, "beta": 124.65}, "sites": [["Mg", "2a", 0, 0, 0], ["Mg", "2a", 0.0169, 0, 0.3645], ["Mg", "2a", 0.3205, 0, 0.0621], ["Mg", "2a", 0.4001, 0, 0.6952], ["Mg", "4b", 0.0238, 0.3089, 0.6674], ["Mg", "4b", 0.0555, 0.3744, 0.3749], ["Mg", "4b", 0.2093, 0.2014, 0.0372], ["Mg", "4b", 0.3333, 0.3266, 0.3596], ["Mg", "4b", 0.3507, 0.3415, 0.7594], ["Mg", "4b", 0.4553, 0.1537, 0.9595], ["Co", "2a", 0.6898, 0, 0.7183], ["Al", "2a", 0.6539, 0, 0.1876], ["Al", "2a", 0.8235, 0, 0.5595], ["Al", "4b", 0.0034, 0.1887, 0.1727], ["Al", "4b", 0.1033, 0.0937, 0.7194], ["Al", "4b", 0.1923, 0.1853, 0.5385], ["Al", "4b", 0.2355, 0.4096, 0.9816], ["Al", "4b", 0.2719, 0.0911, 0.3408]], "relaxed_in": "r²SCAN", "before_relaxation": {"source": "a calculated one from the Open Quantum Materials Database", "space_group": "Cm", "cell": {"a": 10.433, "b": 14.647, "c": 8.996, "beta": 124.8}, "sites": [["Mg", "2a", 0, 0, 0], ["Mg", "2a", 0.0196, 0, 0.3663], ["Mg", "2a", 0.3218, 0, 0.0639], ["Mg", "2a", 0.4046, 0, 0.6985], ["Mg", "4b", 0.0236, 0.3071, 0.6675], ["Mg", "4b", 0.0555, 0.3725, 0.3737], ["Mg", "4b", 0.2096, 0.2012, 0.0381], ["Mg", "4b", 0.3341, 0.3282, 0.3585], ["Mg", "4b", 0.3495, 0.3421, 0.7584], ["Mg", "4b", 0.4545, 0.1548, 0.9589], ["Co", "2a", 0.6918, 0, 0.7203], ["Al", "2a", 0.6521, 0, 0.1849], ["Al", "2a", 0.8209, 0, 0.5572], ["Al", "4b", 0.0039, 0.188, 0.173], ["Al", "4b", 0.1025, 0.0933, 0.7203], ["Al", "4b", 0.1933, 0.1845, 0.5407], ["Al", "4b", 0.2346, 0.4095, 0.9799], ["Al", "4b", 0.2743, 0.0908, 0.343]]}}, "values": {"formation_energy_eV_per_atom": -0.009, "energy_above_hull_meV_per_atom": 56, "cohesive_energy_eV_per_atom": 2.6, "band_gap_eV": 0.0, "states_at_fermi_level_per_eV_per_atom": 0.35, "unenhanced_sommerfeld_coefficient_mJ_per_K2_per_mol_of_atoms": 0.83, "density_g_per_cm3": 2.31, "volume_Å3_per_atom": 19.16, "magnetic_order": "antiferromagnetic", "kind_of_order_is_decided_in_this_method": false, "net_moment_μB_per_formula_unit": 0.0, "dimensions_of_bonding": 3, "is_polar": true, "nearest_neighbours_Å": {"Co–Al": 2.49, "Al–Al": 2.63, "Mg–Co": 2.74, "Mg–Al": 2.8}, "neighbours": {"Mg1": "1 Co at 2.74 Å, 6 Mg (4 at 2.93 to 3.16 and 2 at 3.55 Å) and 9 Al at 2.96 to 3.52 Å", "Mg2": "12 Al at 3.07 to 3.32 Å and 4 Mg (2 at 3.15, 1 at 3.16 and 1 at 3.34 Å)", "Mg3": "5 Al (2 at 2.91, 1 at 2.97 and 2 at 3.11 Å) and 7 Mg (3 at 3.04, 2 at 3.06 and 2 at 3.11 Å)", "Mg4": "1 Co at 2.89 Å, 8 Al at 2.96 to 3.48 Å and 5 Mg (2 at 3.06, 2 at 3.13 and 1 at 3.34 Å)", "Mg5": "5 Al at 2.80 to 3.20 Å, 7 Mg at 2.97 to 3.22 Å and 1 Co at 3.17 Å", "Mg6": "5 Al at 2.82 to 3.12 Å, 6 Mg at 2.97 to 3.30 Å and 1 Co at 3.14 Å", "Mg7": "5 Al at 2.86 to 3.11 Å and 8 Mg at 3.01 to 3.55 Å", "Mg8": "9 Al at 2.99 to 3.47 Å and 6 Mg at 3.01 to 3.51 Å", "Mg9": "1 Co at 2.75 Å, 5 Al at 2.83 to 3.12 Å and 7 Mg at 2.93 to 3.48 Å", "Mg10": "5 Al at 2.84 to 3.19 Å and 8 Mg at 3.04 to 3.51 Å", "Co": "3 Al (1 at 2.49 and 2 at 2.50 Å) and 8 Mg at 2.74 to 3.17 Å", "Al1": "3 Al (1 at 2.74 and 2 at 2.76 Å) and 8 Mg at 2.94 to 3.15 Å", "Al2 and Al6": "1 Co at 2.49 to 2.50 Å, 3 Al at 2.63 to 2.76 Å and 8 Mg at 2.80 to 3.32 Å [distorted icosahedron]", "Al3 and Al4": "3 Al at 2.64 to 2.76 Å and 9 Mg at 2.84 to 3.52 Å [distorted icosahedron]", "Al5": "3 Al (1 at 2.64, 1 at 2.69 and 1 at 2.71 Å) and 9 Mg at 2.84 to 3.40 Å [distorted icosahedron]", "Al7": "3 Al (1 at 2.65, 1 at 2.70 and 1 at 2.71 Å) and 8 Mg at 2.82 to 3.47 Å"}, "lowest_mixture_of_other_formulas": [{"formula": "Mg3Al2", "space_group": "P4_132", "share_of_atoms": 0.647, "formation_energy_eV_per_atom": -0.018, "structure_is_from": "OQMD"}, {"formula": "Co2Al9", "space_group": "P2_1/c", "share_of_atoms": 0.19, "formation_energy_eV_per_atom": -0.283, "structure_is_from": "the Materials Project"}, {"formula": "Mg", "share_of_atoms": 0.164}], "energy_above_that_mixture_meV_per_atom": 56}, "notes_on_the_results": {"notes": ["Another structure of this formula, one from the Materials Project in space group R3m, lies 13 meV per atom above the crystal.", "The magnetic order is undecided, since the lowest states are too close to rank with confidence."]}, "run_times": {"relaxation_and_ground_state": ["The learned potential PET-OMat, first guess at the structure, which DFT may not use (29 atoms): 14 s on 4 vCPUs (AMD EPYC).", "r²SCAN single point, 11 runs: from 13 s (29 atoms, 4×4×4 k-mesh, light settings) to 2.0 min (58 atoms, 96 k-points, spin-polarised) on 16 vCPUs, summing to 12 min.", "r²SCAN relaxation, 5 runs (spin-polarised): from 1.8 min (29 atoms, 72 k-points, 5 steps) to 6.8 min (58 atoms, 96 k-points, 5 steps) on 16 vCPUs (Intel Xeon), summing to 19 min.", "r²SCAN single point with band energies (58 atoms, 96 k-points, bands at 89 k-points, spin-polarised): 5.0 min on 16 vCPUs (Intel Xeon).", "Together these used 9.6 vCPU-hours."]}}